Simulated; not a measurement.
{"formula": "Sr5Sn2Bi", "space_group": "I4/mcm", "property": "magnetic moments under pressure", "method": {"name": "r²SCAN, from cells of slightly less and more volume with the shape and atoms relaxed, at 0 K", "program": "dft", "known_error": "In our tests of r²SCAN on three strongly magnetic metals, the net moment's fall with pressure was within 12% of the measured one in two of them, but three times too small in YFe₂, and in 29 crystals whose d ln m/d ln V was 1 or more, another meta-GGA found no magnetic order in half, and typically differed by a factor of two in the rest."}, "notes": ["The values leave out spin–orbit coupling."], "caution": "The crystal's structure or ground state is in some doubt; see the notes after the results.", "structure": {"cell": {"a": 8.663, "c": 16.086}, "sites": [["Sr", "4c", 0, 0, 0], ["Sr", "16l", 0.169, 0.669, 0.1435], ["Sn", "8h", 0.3776, 0.8776, 0], ["Bi", "4a", 0, 0, 0.25]], "relaxed_in": "r²SCAN", "starting_structure": "a calculated one from the Alexandria database"}, "values": {"log_moment_slope_with_log_volume": -0.16, "hydrostatic_bulk_modulus_GPa": 29.1}, "ground_state": {"method": "r²SCAN", "program": "dft", "energy_above_hull_meV_per_atom": 0, "magnetic_order": "ferromagnetic", "kind_of_order_is_decided_in_this_method": false}, "notes_on_the_results": {"notes": ["With 2% less and more volume (steps of 0.02 in ln V), and the shape and atoms relaxed, in the same magnetic order, the pressure changes by +0.60 and −0.56 GPa, which is a bulk modulus of 29.1 GPa. Each 1% of volume changes a by 0.26% and c by 0.48%.", "The integral of the spin density's size, which is 0.12 μB per atom, changes by +0.25% when squeezed and by −0.39% when stretched, so d ln m/d ln V is −0.16. The net moment changes by +0.002 and −0.004 μB per formula unit.", "The remaining notes are on the crystal's structure and ground state.", "The magnetic order is undecided, since a rougher run with opposed spins, which are slight within the atomic spheres, ended near or below parallel spins and wasn't followed up. DFT often gives a metal weak moments that the real one lacks, so this one's may not be real."]}, "run_times": {"this_property": ["r²SCAN relaxation in a fixed cell, 5 runs (16 atoms, 147 k-points, spin-polarised): from 26 s (1 step) to 57 s (3 steps) on 16 vCPUs, summing to 3.1 min."]}}